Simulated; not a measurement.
{"material": "amorphous Al₀.₈Y₀.₂O₁.₅ on GaSb", "family": "amorphous insulators on silicon, germanium and other cubic channels", "design": {"channel": "GaSb", "host": "Al", "guest": "Y", "share": 0.2, "nitrogen": 0}, "what": "one cell of amorphous Al₀.₈Y₀.₂O₁.₅", "formula": "Al37Y9O69", "method": "Quenched from the melt with the learned potential PET-MAD, which also gave the vibrations, and relaxed with its cell in r²SCAN (our DFT code). The gap with vibrations is from one snapshot, so its difference from the gap at rest is noisy. A gap is at Γ. It passes over one filled level for every 20 anions, and up to as many empty ones that are spread over fewer than ten atoms. Our DFT code is version 0.2.0, and VASP is version 6.6.1, in our patched build r10. PET-MAD gives forces in two ways, as the gradient of its energy and by a quicker direct prediction, which needn't agree with it. This cell was quenched with the gradient, and the glasses in the method's own check against measurements with the direct forces. The optical permittivity is from r²SCAN in VASP.", "check_against_measurements": {"summary": "This method failed its check, against internal photoemission from one group on 12 channels and photoemission from seven groups on silicon. Between channels, a change in the insulator's conduction edge over the channel's valence edge was 0.68 eV off (root mean square), where 0.5 was allowed and predicting no change gives 0.70. A change of insulator was 0.69 eV off for electrons, against 0.64, and 0.87 for holes, against 0.92. Without silica, both were about twice as far off as predicting no change. Against internal photoemission, the conduction edges of insulators other than silica lay 0.5 eV too low on silicon, on average, and 0.5 eV too high on germanium. Barriers for holes were 0.7 eV too high on average, and Al₂O₃'s and HfO₂'s on silicon 0.9 to 2.3 eV too high. Nine of the alloy channels weren't compared, SiGe among them. The channel's gap, which the barrier for electrons subtracts, is unchecked, as are the density, the permittivity and the bonds.", "properties": {}}, "caveats": ["By our own rule, a cell is partly crystallised if its cations' strongest Bragg peak is over half a perfect crystal's. Glassy ones have 0.15 to 0.4 of it, and some lie between.", "The hybrid's gaps of these glasses can miss those of real films by about 2 eV either way. Silica's is 9.9 eV against a measured 8.9 (Afanas'ev and Stesmans, 2000)."], "quench_ps": 13.8, "partly_crystallised": false, "density_g_cm3": 3.494, "optical_permittivity_zz": 2.907, "gap_ev": {"r2scan": 4.429, "hse06": 5.496, "dielectric_dependent_pbe0": 7.155, "dielectric_dependent_pbe0_with_vibrations": 6.827}, "cations": {"Al": {"anions_around": 4.514, "median_bond_angstrom": 1.8}, "Y": {"anions_around": 6.556, "median_bond_angstrom": 2.319}}, "largest_force_left_ev_angstrom": 0.034, "structure_from_learned_potential": {"lattice_angstrom": [[11.155, 0.0, 0.0], [0.0, 11.155, 0.0], [0.0, 0.0, 11.155]], "sites_fractional": [["O", 0.5273, 0.8389, 0.733], ["O", 0.2057, 0.2421, 0.7978], ["O", 0.1163, 0.4872, 0.8098], ["O", 0.4722, 0.2484, 0.2088], ["Al", 0.6692, 0.9214, 0.7779], ["Al", 0.4325, 0.131, 0.5555], ["Al", 0.4183, 0.6228, 0.5161], ["Al", 0.8756, 0.4274, 0.5507], ["O", 0.9475, 0.2845, 0.5457], ["Y", 0.1513, 0.5437, 0.6172], ["O", 0.9486, 0.5531, 0.6166], ["Al", 0.5021, 0.1777, 0.0692], ["Y", 0.296, 0.1545, 0.2694], ["O", 0.7463, 0.7901, 0.7124], ["Al", 0.4295, 0.9026, 0.1427], ["Al", 0.7226, 0.7375, 0.4454], ["Al", 0.6623, 0.9718, 0.0115], ["O", 0.9483, 0.6617, 0.2566], ["O", 0.064, 0.9552, 0.5519], ["Al", 0.8461, 0.6588, 0.6973], ["O", 0.6486, 0.1164, 0.0774], ["Al", 0.5532, 0.3992, 0.1737], ["O", 0.483, 0.176, 0.6965], ["Al", 0.9196, 0.1748, 0.9385], ["O", 0.1845, 0.5857, 0.2151], ["O", 0.7672, 0.9434, 0.1783], ["Al", 0.9172, 0.1777, 0.431], ["Y", 0.1835, 0.0869, 0.9392], ["O", 0.4175, 0.2103, 0.9306], ["O", 0.9647, 0.6991, 0.8041], ["O", 0.209, 0.4103, 0.0373], ["O", 0.697, 0.0267, 0.6657], ["O", 0.8859, 0.7628, 0.4797], ["Al", 0.3281, 0.3704, 0.435], ["O", 0.055, 0.1488, 0.3575], ["O", 0.4307, 0.5019, 0.1652], ["O", 0.6334, 0.1904, 0.505], ["O", 0.9456, 0.4947, 0.9964], ["O", 0.2625, 0.3524, 0.2894], ["Al", 0.6432, 0.9074, 0.2818], ["Al", 0.0497, 0.3875, 0.0525], ["Al", 0.2152, 0.3803, 0.8726], ["O", 0.0014, 0.3467, 0.1922], ["Y", 0.9592, 0.8718, 0.9065], ["O", 0.3564, 0.7771, 0.0834], ["O", 0.7678, 0.9187, 0.9102], ["O", 0.5733, 0.8641, 0.085], ["O", 0.3897, 0.0526, 0.1111], ["Al", 0.999, 0.1859, 0.207], ["O", 0.153, 0.8052, 0.2293], ["Al", 0.6577, 0.4947, 0.6855], ["Al", 0.2768, 0.4643, 0.1766], ["Y", 0.1272, 0.2148, 0.6268], ["O", 0.4267, 0.4848, 0.4515], ["O", 0.5745, 0.0204, 0.879], ["O", 0.4978, 0.9985, 0.5016], ["O", 0.8463, 0.0511, 0.4872], ["O", 0.3233, 0.6176, 0.6456], ["Al", 0.9345, 0.9194, 0.4696], ["Al", 0.4083, 0.5969, 0.7941], ["O", 0.6813, 0.5087, 0.1233], ["Al", 0.6088, 0.728, 0.6523], ["O", 0.5667, 0.3388, 0.0231], ["Al", 0.9624, 0.6358, 0.4148], ["O", 0.7367, 0.3881, 0.604], ["O", 0.3457, 0.7199, 0.4034], ["O", 0.7652, 0.5534, 0.789], ["O", 0.7217, 0.6284, 0.5691], ["Al", 0.4481, 0.0944, 0.8238], ["O", 0.1153, 0.6456, 0.4472], ["O", 0.3559, 0.4438, 0.8357], ["O", 0.3297, 0.9947, 0.8106], ["Al", 0.7614, 0.1066, 0.1947], ["Al", 0.3686, 0.859, 0.7368], ["O", 0.1286, 0.0828, 0.1571], ["O", 0.2118, 0.3705, 0.5455], ["Al", 0.8638, 0.8107, 0.2183], ["O", 0.6455, 0.3543, 0.2973], ["O", 0.5992, 0.3805, 0.791], ["O", 0.89, 0.1359, 0.0929], ["O", 0.8066, 0.2577, 0.8695], ["Al", 0.575, 0.2236, 0.3579], ["Al", 0.2144, 0.9671, 0.5196], ["Y", 0.8224, 0.4279, 0.2455], ["Al", 0.4348, 0.8572, 0.4484], ["Al", 0.6731, 0.0334, 0.5053], ["Al", 0.0651, 0.6956, 0.1457], ["O", 0.6939, 0.8926, 0.4369], ["O", 0.1279, 0.6646, 0.9965], ["O", 0.1554, 0.8972, 0.9537], ["Y", 0.7399, 0.4345, 0.9379], ["Al", 0.0299, 0.5881, 0.8953], ["O", 0.2394, 0.9781, 0.3615], ["O", 0.8822, 0.4968, 0.4095], ["Al", 0.4793, 0.3622, 0.8912], ["O", 0.4176, 0.2321, 0.43], ["O", 0.4823, 0.8822, 0.2925], ["O", 0.8437, 0.2136, 0.2933], ["O", 0.9462, 0.7939, 0.0836], ["O", 0.0512, 0.2592, 0.9676], ["Al", 0.2127, 0.6931, 0.33], ["Y", 0.686, 0.2196, 0.6988], ["O", 0.9624, 0.9138, 0.3106], ["O", 0.3255, 0.7374, 0.836], ["O", 0.6402, 0.0798, 0.3065], ["Al", 0.1107, 0.9563, 0.2649], ["O", 0.7199, 0.7452, 0.2813], ["O", 0.2717, 0.1072, 0.5658], ["Al", 0.2466, 0.7721, 0.9701], ["Y", 0.535, 0.6583, 0.0869], ["O", 0.9983, 0.0612, 0.8616], ["O", 0.3204, 0.8678, 0.5831], ["O", 0.5138, 0.5867, 0.9195], ["O", 0.5382, 0.7395, 0.5049], ["O", 0.532, 0.5907, 0.6845]]}, "structure_after_r2scan": {"lattice_angstrom": [[11.034, -0.025, -0.192], [-0.025, 11.166, 0.223], [-0.192, 0.223, 11.203]], "sites_fractional": [["O", 0.5291, 0.8352, 0.7396], ["O", 0.2009, 0.2394, 0.7933], ["O", 0.1097, 0.4867, 0.8124], ["O", 0.4706, 0.2466, 0.2062], ["Al", 0.6708, 0.9193, 0.78], ["Al", 0.4345, 0.1277, 0.5518], ["Al", 0.4188, 0.6259, 0.5239], ["Al", 0.8698, 0.4264, 0.5527], ["O", 0.9419, 0.2838, 0.5512], ["Y", 0.1513, 0.5335, 0.6191], ["O", 0.947, 0.5512, 0.615], ["Al", 0.497, 0.1776, 0.0693], ["Y", 0.2961, 0.1568, 0.2739], ["O", 0.7491, 0.7917, 0.7113], ["Al", 0.4255, 0.9017, 0.1401], ["Al", 0.7178, 0.7386, 0.4464], ["Al", 0.6637, 0.9738, 0.0111], ["O", 0.9449, 0.6605, 0.2571], ["O", 0.0676, 0.9413, 0.5548], ["Al", 0.847, 0.6585, 0.693], ["O", 0.6455, 0.1183, 0.0716], ["Al", 0.554, 0.4003, 0.1678], ["O", 0.4842, 0.1752, 0.6904], ["Al", 0.9255, 0.1809, 0.9419], ["O", 0.1835, 0.5839, 0.2171], ["O", 0.766, 0.9473, 0.1765], ["Al", 0.9147, 0.1796, 0.4363], ["Y", 0.1898, 0.0841, 0.9403], ["O", 0.4159, 0.2058, 0.9244], ["O", 0.9652, 0.7008, 0.7999], ["O", 0.2127, 0.4134, 0.0405], ["O", 0.7023, 0.0263, 0.668], ["O", 0.8859, 0.7582, 0.4793], ["Al", 0.3334, 0.3724, 0.436], ["O", 0.0587, 0.1604, 0.374], ["O", 0.4343, 0.5062, 0.1653], ["O", 0.6485, 0.1893, 0.5007], ["O", 0.9438, 0.495, 0.9982], ["O", 0.2669, 0.3535, 0.2906], ["Al", 0.6433, 0.913, 0.2824], ["Al", 0.053, 0.3893, 0.0561], ["Al", 0.2035, 0.3719, 0.8766], ["O", 0.006, 0.3471, 0.1945], ["Y", 0.9591, 0.8706, 0.9033], ["O", 0.3561, 0.7728, 0.0836], ["O", 0.7661, 0.9116, 0.9156], ["O", 0.5683, 0.8684, 0.0817], ["O", 0.3801, 0.0531, 0.1077], ["Al", 0.9999, 0.1877, 0.2193], ["O", 0.153, 0.8017, 0.228], ["Al", 0.6539, 0.4953, 0.6824], ["Al", 0.2796, 0.4678, 0.1776], ["Y", 0.1305, 0.2114, 0.6175], ["O", 0.4265, 0.491, 0.4579], ["O", 0.5796, 0.0231, 0.8726], ["O", 0.5016, 0.0008, 0.4966], ["O", 0.8528, 0.0467, 0.4903], ["O", 0.3176, 0.62, 0.6466], ["Al", 0.936, 0.9144, 0.4692], ["Al", 0.4033, 0.5953, 0.7939], ["O", 0.6832, 0.5093, 0.1166], ["Al", 0.6091, 0.7306, 0.6555], ["O", 0.56, 0.3396, 0.0216], ["Al", 0.959, 0.6325, 0.4169], ["O", 0.7299, 0.3899, 0.6047], ["O", 0.3436, 0.7234, 0.4071], ["O", 0.7654, 0.5517, 0.786], ["O", 0.7188, 0.6295, 0.5721], ["Al", 0.4482, 0.0946, 0.8196], ["O", 0.1149, 0.6371, 0.4466], ["O", 0.3467, 0.4414, 0.8352], ["O", 0.3305, 0.992, 0.8089], ["Al", 0.7612, 0.1108, 0.191], ["Al", 0.3693, 0.8576, 0.7397], ["O", 0.1249, 0.0855, 0.1692], ["O", 0.2168, 0.3678, 0.5428], ["Al", 0.8622, 0.812, 0.2178], ["O", 0.6496, 0.3548, 0.292], ["O", 0.5943, 0.3789, 0.7882], ["O", 0.8915, 0.1469, 0.0955], ["O", 0.8086, 0.2619, 0.8688], ["Al", 0.5808, 0.2234, 0.3557], ["Al", 0.2155, 0.9629, 0.5201], ["Y", 0.8279, 0.4333, 0.2416], ["Al", 0.4316, 0.8614, 0.4452], ["Al", 0.6807, 0.032, 0.5084], ["Al", 0.0614, 0.6943, 0.1451], ["O", 0.6987, 0.8951, 0.4365], ["O", 0.1221, 0.6656, 0.9978], ["O", 0.1573, 0.8968, 0.9545], ["Y", 0.7364, 0.4342, 0.9358], ["Al", 0.0275, 0.5871, 0.8939], ["O", 0.2424, 0.9723, 0.3638], ["O", 0.8749, 0.4959, 0.4102], ["Al", 0.4742, 0.359, 0.8853], ["O", 0.4251, 0.2356, 0.4296], ["O", 0.4816, 0.886, 0.2906], ["O", 0.8455, 0.2122, 0.2931], ["O", 0.943, 0.7976, 0.0841], ["O", 0.0609, 0.2682, 0.9646], ["Al", 0.2119, 0.6873, 0.3318], ["Y", 0.6879, 0.2185, 0.7006], ["O", 0.965, 0.9128, 0.3115], ["O", 0.3208, 0.7347, 0.8366], ["O", 0.6416, 0.0826, 0.301], ["Al", 0.114, 0.9484, 0.2634], ["O", 0.7166, 0.7491, 0.2828], ["O", 0.2741, 0.1041, 0.5586], ["Al", 0.245, 0.7685, 0.9687], ["Y", 0.5385, 0.6608, 0.0807], ["O", 0.9966, 0.0634, 0.8734], ["O", 0.3272, 0.8678, 0.5847], ["O", 0.5141, 0.5858, 0.9166], ["O", 0.5392, 0.7463, 0.5066], ["O", 0.5273, 0.5926, 0.6824]]}, "run_times": ["r²SCAN and HSE06 on the channel's crystal in our DFT code (8 atoms): 64 s on 16 vCPUs (AMD EPYC).", "melt and quench of the insulator on the channel with PET-MAD, 10 runs (275 atoms): 1,035 to 1,740 s each on 16 vCPUs (AMD EPYC, Intel Xeon).", "r²SCAN relaxation of the stack in our DFT code, 10 runs (275 atoms): 276 to 1,028 s each on 16 vCPUs (AMD EPYC, Intel Xeon).", "melt, quench and vibrations of the glass with PET-MAD, on its energy's gradient, 6 runs (115 atoms): 5,129 to 5,191 s each on 4 vCPUs (AMD EPYC).", "r²SCAN relaxation of the glass in our DFT code, 6 runs (115 atoms): 86 to 581 s each on 16 vCPUs (AMD EPYC, Intel Xeon).", "levels of the glass in our DFT code, once with HSE06 and twice with dielectric-dependent PBE0, 6 runs (115 atoms): 126 to 533 s each on 16 vCPUs (AMD EPYC, Intel Xeon)."]}